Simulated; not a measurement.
{"defect": "one of the stack's own Si–Si bonds", "passivant": "H and OH", "place": "1.6 Å into the Si from interface 1, Si(001) under SiO₂", "stack": "SiO₂ on Si(001) (model 3)", "series": ["the passivants of one bond (at Si89–Si104, one of the stack's own Si–Si bonds) in a stack of SiO₂ on Si(001) (model 3), by the passivant"], "model": "The clean cell has 208 atoms and is 10.9 × 10.9 Å in the plane. It repeats 18 Å of Si and 12 Å of amorphous SiO₂, with no vacuum. In the plane the Si has r²SCAN's lattice constant (a = 5.444 Å). The film is one small, fully bonded network of about 2.2 g/cm³, which stands in for the glass. The channel's atoms with one, two and three bonds to O number 2, 5 and 2 at interface 1, and 2, 5 and 0 at interface 2. The cell is one of 48 networks that were annealed by switching bonds under a model of springs, with six H atoms on chosen sorts of site. The learned potential PET-MAD relaxed the lowest, and r²SCAN chose among eight for a low energy, a clean gap, a small field in the channel and a usual density. The cell was aged until 47 anneals and pushes with PET-MAD proposed nothing that r²SCAN put 0.01 eV lower. r²SCAN then relaxed its atoms and its period. A real interface has many local structures, and this is only one. The disorder of so small a cell leaves a built-in field of about 0.5 V/nm in the film, in HSE06, which shifts its levels with depth.", "method": "Plane-wave PAW DFT in our DFT code, with waves that fade out about a cutoff of 510 eV and end at 561, the one k-point (¼, ¼, ¼) and 0.01 eV of Gaussian smearing. The meta-GGA r²SCAN and the screened hybrid HSE06 each relaxed all the atoms, at a fixed lattice. The learned potential PET-MAD, which knows no charge, relaxed 44 starts of the bare defect and 62 with the passivant, and proposed their forms. Rough neutral single points, and then the relaxed states' orbitals, suggested which charges could be stable with the Fermi level between about -1.6 and 2.7 eV on HSE06's scale below. No charge past ±4 was tried, nor past ±2 in a cell that differs from the clean one only by an O atom or an added H. r²SCAN relaxed the likeliest forms, and any that were built by rule, with the charge +2, +1 or 0 when bare and +2, +1 or 0 with the passivant. In each charge that the bare defect or the passivated one held, it also relaxed any new form among the lowest two that another learned potential found from those forms and 32 or more distortions. For the bare and the passivated defect that search had two rounds, whose starts and forms are counted together, repeats included. The second had more and other distortions, and handed up to twice as many forms to r²SCAN. HSE06 relaxed the lowest of them, and further starts. Each charge's lowest state was then solved again with a free spin and a search for lower electronic states. A charge counts only if it stays at the defect, and its periodic images are removed by this study's own solution of Komsa and Pasquarello's model for layered dielectrics. The single points are only of the charges that HSE06 holds. So small a cell can't show a shallow level. A layer's band edges are calculated apart, in the same functional on a k-mesh, and lined up by the potential at its inner atoms. They are the bulk material's, and lack a thin layer's confinement, though a monolayer's are those of the lone sheet. A crystal's have r²SCAN's shift from spin–orbit coupling, which nothing else has, and a glass's lie in the tails of its bands. No energy has vibrations or temperature.", "known_errors": "Against 10 measured activation energies of H₂'s reaction with dangling bonds and of the H's loss, with zero-point terms, HSE06 was 0.35 eV off on average (16% of their size). That missed our marks, but beat predicting no change between like cases. The others' mean misses were: HISS 0.36 eV (17%), r²SCAN 0.39 eV (18%). At the Si and Ge of a channel, its barriers counted from H₂ in the gas were on average 0.33 eV too low (21%), and its energies to free an H atom 0.48 eV too high (18%). Some of the measured barriers count from H₂ dissolved in the oxide, which could move that first error by 0.1 eV (6%) either way. Those are all in Si, SiGe, SiC or SiO₂, and no other material's, passivant's or step's energy was checked. r²SCAN's anharmonic X–H stretches were on average 2.6% from 12 measured ones, some of them on free surfaces. That failed our check, as it did no better between like cases than predicting no change. Against 10 measured levels of dangling bonds at Si and SiC under SiO₂, HSE06 was 0.58 eV off on average (28% of the gap). That failed our check, as it did no better between like cases than predicting no change. On Si its +1/0 levels were on average 0.31 eV too low (28%), and its 0/−1 levels 0.13 eV too high (12%). On SiC those of a C adatom over a second-layer C, which may not be the measured centre, were 2.01 eV too high (62%). Against 46 measured levels of main-group defects in bulk crystals, placed in the middle of such stacks' channels, HSE06 gave a value for 43, and was 0.13 eV off on average (7% of the gap). That missed our marks, but beat predicting no change between like cases. Against 24 measured levels of transition metals placed likewise, HSE06 was 0.18 eV off on average (13% of the gap). That passed our check. Against 9 measured levels in insulators, which are less surely assigned, HSE06 gave a value for 7, and was 0.54 eV off on average (8% of the insulator's calculated gap), mostly too low. That missed our marks, but beat predicting no change between like cases. Against 36 measured valence offsets at insulators, HSE06 was 0.73 eV off on average (36% of their size), mostly too low. That missed our marks, but beat predicting no change between like cases. HSE06's isotropic hyperfine couplings were a median of 22% from 9 measured ones. That missed our marks, but beat predicting no change between like cases. This stack's HSE06 barrier for holes from Si into amorphous SiO₂, as a mean over its interfaces, is 0.69 eV (15%) under the median of 4 laboratories' measurements. This stack's HSE06 barrier for electrons from the valence edge of Si into amorphous SiO₂, as a mean over its interfaces, is 0.55 eV (13%) under the median of 2 laboratories' measurements. A 4×4 k-mesh moved r²SCAN's formation energies of seven defects by up to 0.03 eV (about 1%) in a stack on Si that is 12 Å wide, and a Si vacancy's by 0.18 eV (about 5%) in one of 11 Å. The search for forms had one round unless the method says two, and it can miss a lower one, above all in a glass. After one round, a harder search put some charge over 0.1 eV lower in r²SCAN in 18 of 70 random defects, by 0.55 eV on average (19% of those formation energies) and up to 1.3. After two, a third round did so in 8 of 50 others, by 0.47 eV on average (23% of those formation energies) and up to 1.0. A state with fewer than two unpaired electrons had our DFT code's light search for lower electronic states, and its standard one lowered none of 180 such states. In 139 defects, VASP's r²SCAN levels on the same structures differed by 0.02 eV on average (0.8% of the first layer's HSE06 gap). In 73 cases drawn at random, a wider search from another seed found a passivated form over 0.1 eV lower in r²SCAN for 21, by up to 3.44 eV (74% of its binding energy). In 69 cases, VASP's r²SCAN binding energy on the same structures differed by 0.03 eV on average (0.5%).", "notes": ["In each charge the search preferred forms in which each group stays whole. One with other bonds can be lower.", "At a level outside the gap of Si, one of the two charges would in time give its carrier to those bands. It stays at the defect here, since this thin cell's gap is wider or its own atoms hold it.", "With the passivant: In charge +1 the atoms ended in different forms in HSE06 and r²SCAN, so part of their difference is one of structure.", "With the passivant: In HSE06's charge +1 the defect's rebonding has left Si103 short of a bond, about 3 Å away and 1.0 Å into the Si from interface 1, Si(001) under SiO₂. In charge +1 an unpaired electron is centred there. A carrier on such an atom counts as staying at the defect, but the place given and the model of the images don't follow it there. ", "With the passivant: In charge +2 it lies 0.5 Å into the Si from interface 1, Si(001) under SiO₂.", "With the passivant: In charge +1 it lies 0.5 Å into the Si from interface 1, Si(001) under SiO₂.", "With the passivant: In charge 0 it lies 0.5 Å into the Si from interface 1, Si(001) under SiO₂."], "conventions": "Edges, levels and orbitals count from each functional's own valence edge of Si, where that layer comes nearest to the bare defect. A built-in field makes that edge vary with depth, which moves any energy that changes the charge. A binding energy is what it takes to remove the passivant, and a reaction energy is negative where passivation gives energy off. An energy at an edge or at mid-gap has the Fermi level there in Si, and each defect in its lowest held charge. Atoms keep their numbers in the clean stack, added ones follow those, and z runs across the layers. Each near atom is at its periodic image nearest the defect, so a bond may cross the cell's edge. An IAO charge is an atom's charge in our DFT code's intrinsic atomic orbitals.", "band_edges_eV": {"HSE06": {"Si": {"valence": 0.0, "conduction": 1.13}, "amorphous SiO₂": {"valence": -3.42, "conduction": 4.05}}, "HISS": {"Si": {"valence": 0.0, "conduction": 1.41}, "amorphous SiO₂": {"valence": -3.92, "conduction": 4.62}}, "TASK": {"Si": {"valence": 0.0, "conduction": 1.0}, "amorphous SiO₂": {"valence": -3.24, "conduction": 5.26}}, "r²SCAN": {"Si": {"valence": 0.0, "conduction": 0.76}, "amorphous SiO₂": {"valence": -2.84, "conduction": 3.52}}, "G₀W₀ from HSE06, in the bulk crystal, on HSE06's scale, with no like correction to the defect's levels": {"known_error": "G₀W₀'s edges aren't shown to be better than the hybrids'. It has no vertex terms or vibrations, its gap of Si is 1.41 eV, or 26% over the 1.12 measured at room temperature, and a start from r²SCAN made seven crystals' gaps 6 to 15% narrower.", "Si": {"valence": -0.55, "conduction": 0.86}}}, "binding_energy_eV": {"against a free H atom and a free OH radical": {"with both in charge +2": {"HSE06": 6.49, "HISS": 6.71}, "with both in charge +1": {"HSE06": 6.03, "HISS": 6.26, "r²SCAN": 6.28}, "with both in charge 0": {"HSE06": 5.32, "HISS": 5.46, "r²SCAN": 5.6}, "at the valence edge": {"HSE06": 5.38, "HISS": 5.84, "r²SCAN": 5.6}, "at mid-gap": {"HSE06": 5.32, "HISS": 5.46, "r²SCAN": 5.6}, "at the conduction edge": {"HSE06": 5.32, "HISS": 5.46, "r²SCAN": 5.6}}}, "reaction_energy_at_mid-gap_eV": {"exchanging atoms with H₂ molecules and O₂ molecules": {"HSE06": -2.66, "HISS": -2.97, "r²SCAN": -2.82}, "from H₂O": {"HSE06": -0.05, "HISS": -0.21, "r²SCAN": -0.33}}, "effect on the gap of Si": {"bare, it is neutral across the gap; with the passivant, it has a deep level in the gap": ["HSE06", "HISS"], "bare, it is neutral across the gap; with the passivant, it is neutral across the gap": ["TASK", "r²SCAN"]}, "lowest_held_charges_as_the_Fermi_level_rises_through_that_gap": {"bare": {"HSE06": ["0"], "HISS": ["0"], "TASK": ["0"], "r²SCAN": ["0"]}, "passivated": {"HSE06": ["+2", "0"], "HISS": ["+2", "0"], "TASK": ["0"], "r²SCAN": ["0"]}}, "charge_transition_levels_eV": {"bare": {"+2/+1, which are never the lowest together in HSE06": {"HSE06": -0.11, "HISS": 0.01, "TASK": -0.56}, "+2/0": {"HSE06": -0.56, "HISS": -0.43, "TASK": -1.08}, "+1/0, which are never the lowest together in HSE06": {"HSE06": -1.0, "HISS": -0.88, "TASK": -1.6, "r²SCAN": -1.22}}, "passivated": {"+2/+1, which are never the lowest together in HSE06": {"HSE06": 0.35, "HISS": 0.46, "TASK": 0.15, "r²SCAN": 0.08}, "+2/0": {"HSE06": 0.03, "HISS": 0.19, "TASK": -0.26, "r²SCAN": -0.23}, "+1/0, which are never the lowest together in HSE06": {"HSE06": -0.28, "HISS": -0.08, "TASK": -0.67, "r²SCAN": -0.54}}}, "agreement_of_the_functionals": {"spread_of_the_binding_energy_at_mid-gap": "0.28 eV, or 5% of HSE06's binding energy", "all_give_the_reaction_with_the_elements_one_sign": true}, "bare_at_mid-gap_in_HSE06": [{"charge": "0", "net_spin_moment_mu_B": 0, "atoms": [{"atom": "Si89", "bonds_angstrom": {"O107": 1.638, "Si83": 2.319, "Si104": 2.34, "Si86": 2.341}, "bond_angles_degrees": [100.9, 103.1, 106.3, 112.6, 112.6, 120.1], "iao_charge": 0.47, "iao_charge_in_the_clean_stack": 0.47}, {"atom": "Si104", "bonds_angstrom": {"O196": 1.639, "O144": 1.647, "Si96": 2.308, "Si89": 2.34}, "bond_angles_degrees": [104.8, 107.4, 107.5, 108.1, 109.6, 119.2], "iao_charge": 1.03, "iao_charge_in_the_clean_stack": 1.03}], "distances_across_the_defect_angstrom": {"Si89–Si104": 2.34}, "largest_move_of_a_host_atom_angstrom": {"within 5 Å": 0.0, "beyond": 0.0}, "included_correction_for_periodic_images_eV": 0.0}], "passivated_in_HSE06": [{"charge": "+2", "net_spin_moment_mu_B": 0, "atoms": [{"atom": "H209", "bonds_angstrom": {"Si104": 1.573, "Si89": 1.65}, "bond_angles_degrees": [139.1], "iao_charge": -0.18}, {"atom": "O210", "bonds_angstrom": {"H211": 1.014, "Si125": 1.712, "Si103": 1.844}, "bond_angles_degrees": [99.7, 111.5, 147.0], "iao_charge": -0.76}, {"atom": "H211", "bonds_angstrom": {"O210": 1.014}, "iao_charge": 0.4}, {"atom": "Si89", "bonds_angstrom": {"O107": 1.606, "H209": 1.65, "Si83": 2.292, "Si86": 2.306}, "bond_angles_degrees": [89.7, 103.8, 108.0, 109.0, 117.5, 123.5], "iao_charge": 0.77, "iao_charge_in_the_clean_stack": 0.47}, {"atom": "Si104", "bonds_angstrom": {"H209": 1.573, "O144": 1.606, "O196": 1.609, "Si96": 2.279}, "bond_angles_degrees": [99.7, 104.6, 106.6, 113.3, 113.9, 116.5], "iao_charge": 1.28, "iao_charge_in_the_clean_stack": 1.03}, {"atom": "Si103", "bonds_angstrom": {"O210": 1.844, "Si96": 2.326, "Si95": 2.357, "Si105": 2.406}, "bond_angles_degrees": [82.0, 99.5, 113.9, 118.4, 121.0, 123.1], "iao_charge": 0.34, "iao_charge_in_the_clean_stack": -0.19}, {"atom": "Si125", "bonds_angstrom": {"O201": 1.588, "O191": 1.606, "O152": 1.607, "O210": 1.712}, "bond_angles_degrees": [99.0, 102.2, 108.1, 110.6, 113.2, 122.4], "iao_charge": 1.85, "iao_charge_in_the_clean_stack": 1.49}], "distances_across_the_defect_angstrom": {"Si89–Si104": 3.02}, "new_bonds_angstrom": {"Si89–H209": 1.65, "Si103–O210": 1.84, "Si104–H209": 1.57, "Si125–O210": 1.71, "O210–H211": 1.01}, "broken_bonds_angstrom": {"Si89–Si104": 3.02, "Si103–Si125": 3.41}, "largest_move_of_a_host_atom_angstrom": {"within 5 Å": 0.58, "beyond": 0.2}, "localised_orbitals": [{"eV": 1.17, "spin": "both", "filling": 0.0, "share_on_the_near_atoms": 0.4, "largest_shares": {"Si89": 0.12, "H209": 0.06, "Si96": 0.04, "Si83": 0.04}}], "included_correction_for_periodic_images_eV": 0.26}, {"charge": "+1", "net_spin_moment_mu_B": 1, "atoms": [{"atom": "H209", "bonds_angstrom": {"Si89": 1.487}, "iao_charge": -0.13}, {"atom": "O210", "bonds_angstrom": {"H211": 0.961, "Si125": 1.642}, "bond_angles_degrees": [114.0], "iao_charge": -0.84}, {"atom": "H211", "bonds_angstrom": {"O210": 0.961}, "iao_charge": 0.41}, {"atom": "Si89", "bonds_angstrom": {"H209": 1.487, "O107": 1.758, "Si83": 2.285, "Si86": 2.298}, "bond_angles_degrees": [97.3, 97.5, 98.3, 106.2, 118.8, 129.6], "iao_charge": 0.54, "iao_charge_in_the_clean_stack": 0.47}, {"atom": "Si104", "bonds_angstrom": {"O196": 1.618, "O144": 1.619, "O107": 1.801, "Si96": 2.386}, "bond_angles_degrees": [97.8, 107.0, 109.3, 111.7, 114.8, 115.9], "iao_charge": 1.4, "iao_charge_in_the_clean_stack": 1.03}, {"atom": "Si103", "bonds_angstrom": {"Si96": 2.328, "Si95": 2.35, "Si105": 2.38}, "bond_angles_degrees": [112.2, 116.1, 116.4], "iao_charge": -0.11, "iao_charge_in_the_clean_stack": -0.19}, {"atom": "Si125", "bonds_angstrom": {"O201": 1.61, "O191": 1.633, "O152": 1.636, "O210": 1.642}, "bond_angles_degrees": [102.5, 106.3, 109.6, 110.6, 111.2, 116.1], "iao_charge": 1.83, "iao_charge_in_the_clean_stack": 1.49}], "distances_across_the_defect_angstrom": {"Si89–Si104": 2.92}, "new_bonds_angstrom": {"Si89–H209": 1.49, "Si104–O107": 1.8, "Si125–O210": 1.64, "O210–H211": 0.96}, "broken_bonds_angstrom": {"Si89–Si104": 2.92, "Si103–Si125": 3.49}, "largest_move_of_a_host_atom_angstrom": {"within 5 Å": 1.67, "beyond": 0.51}, "hirshfeld_spins": {"Si103": 0.54}, "hyperfine_couplings_MHz": [{"atom": "Si103", "isotope": "Si-29", "isotropic": -215.5, "principal_values": [-360.8, -143.3, -142.4]}, {"atom": "Si87", "isotope": "Si-29", "isotropic": -44.2, "principal_values": [-52.2, -41.3, -39.3]}, {"atom": "Si84", "isotope": "Si-29", "isotropic": -34.6, "principal_values": [-43.3, -30.9, -29.6]}, {"atom": "O210", "isotope": "O-17", "isotropic": -25.7, "principal_values": [-30.9, -23.1, -23.0]}], "included_correction_for_periodic_images_eV": 0.08}, {"charge": "0", "net_spin_moment_mu_B": 0, "atoms": [{"atom": "H209", "bonds_angstrom": {"Si89": 1.488}, "iao_charge": -0.16}, {"atom": "O210", "bonds_angstrom": {"H211": 0.969, "Si104": 1.639}, "bond_angles_degrees": [116.1], "iao_charge": -0.84}, {"atom": "H211", "bonds_angstrom": {"O210": 0.969}, "iao_charge": 0.38}, {"atom": "Si89", "bonds_angstrom": {"H209": 1.488, "O107": 1.62, "Si83": 2.295, "Si86": 2.309}, "bond_angles_degrees": [99.8, 102.1, 107.3, 111.3, 113.9, 120.1], "iao_charge": 0.68, "iao_charge_in_the_clean_stack": 0.47}, {"atom": "Si104", "bonds_angstrom": {"O196": 1.636, "O210": 1.639, "O144": 1.639, "Si96": 2.316}, "bond_angles_degrees": [96.6, 105.1, 106.6, 110.8, 113.3, 123.7], "iao_charge": 1.43, "iao_charge_in_the_clean_stack": 1.03}], "distances_across_the_defect_angstrom": {"Si89–Si104": 3.4}, "new_bonds_angstrom": {"Si89–H209": 1.49, "Si104–O210": 1.64, "O210–H211": 0.97}, "broken_bonds_angstrom": {"Si89–Si104": 3.4}, "largest_move_of_a_host_atom_angstrom": {"within 5 Å": 0.94, "beyond": 0.51}, "included_correction_for_periodic_images_eV": 0.0, "near_atoms_angstrom": {"Si104": [-0.13, -0.24, 0.32], "O144": [-0.51, 1.34, 0.11], "O196": [1.37, -0.78, 0.69], "O210": [-0.84, -0.67, 1.73], "H209": [0.81, 0.02, -1.89], "Si96": [-0.86, -1.5, -1.48], "H211": [-1.66, -0.19, 1.96], "O107": [2.29, 1.63, -0.67], "Si101": [-1.68, 2.4, -0.36], "Si89": [1.83, 1.08, -2.12], "Si131": [1.66, -2.07, 1.65], "Si103": [-2.29, -2.62, 0.02], "O191": [0.5, -3.22, 1.6], "Si87": [-2.09, -0.12, -2.97], "O174": [-3.26, 0.15, 2.03], "Si97": [2.52, 3.07, 0.01], "Si88": [0.65, -2.81, -2.85], "Si105": [-3.83, -1.17, 1.14], "Si125": [-1.08, -3.62, 1.86], "Si86": [0.63, 2.67, -3.29], "O179": [0.33, -0.01, 4.5], "Si122": [-0.48, 1.38, 4.41], "O169": [-2.02, 1.07, 4.1], "Si83": [3.44, -0.16, -3.19], "Si135": [-3.49, 0.69, 3.56]}}], "hydrogen's_vibrations_in_r²SCAN": {"charge": "0", "stretches_with_only_that_bond's_atoms_moving_per_cm": [{"bond": "Si89–H209", "length_angstrom": 1.487, "with_H": {"harmonic": 2140, "anharmonic_fundamental": 2055}, "with_D": {"harmonic": 1540, "anharmonic_fundamental": 1496}}, {"bond": "O210–H211", "length_angstrom": 0.972, "with_H": {"harmonic": 3504, "anharmonic_fundamental": 3230}, "with_D": {"harmonic": 2551, "anharmonic_fundamental": 2406}}]}, "higher_forms_with_the_passivant": {"charge +2": {"r²SCAN": [{"eV_higher": 0.2, "net_spin_moment_mu_B": 0, "new_bonds_angstrom": {"Si89–H209": 1.72, "Si103–O210": 1.89, "Si104–H209": 1.56, "Si125–O210": 1.72, "O210–H211": 0.99}, "broken_bonds_angstrom": {"Si89–Si104": 3.02, "Si103–Si125": 3.45}}, {"eV_higher": 0.34, "net_spin_moment_mu_B": 0, "new_bonds_angstrom": {"Si83–H209": 1.64, "Si89–H209": 1.56, "Si103–O210": 1.84, "Si125–O210": 1.71, "O210–H211": 1.02}, "broken_bonds_angstrom": {"Si83–Si89": 2.97, "Si103–Si125": 3.38}}, {"eV_higher": 0.43, "net_spin_moment_mu_B": 0, "new_bonds_angstrom": {"Si96–H209": 1.54, "Si103–O210": 1.82, "Si104–H209": 1.64, "Si125–O210": 1.71, "O210–H211": 1.02}, "broken_bonds_angstrom": {"Si96–Si104": 3.06, "Si103–Si125": 3.37}}, {"eV_higher": 1.42, "net_spin_moment_mu_B": 0, "new_bonds_angstrom": {"Si89–Si96": 2.59, "Si104–O210": 1.63, "O107–H209": 0.99, "O210–H211": 0.98}, "broken_bonds_angstrom": {"Si89–Si104": 3.29, "Si96–Si103": 3.01}}]}, "charge +1": {"HSE06": [{"eV_higher": 0.1, "net_spin_moment_mu_B": 1, "new_bonds_angstrom": {"Si89–H209": 1.63, "Si104–H209": 1.59, "Si125–O210": 1.64, "O210–H211": 0.96}, "broken_bonds_angstrom": {"Si89–Si104": 3.04, "Si103–Si125": 3.55}}], "r²SCAN": [{"eV_higher": 0.21, "net_spin_moment_mu_B": 1, "new_bonds_angstrom": {"Si89–H209": 1.62, "Si104–H209": 1.6, "Si125–O210": 1.63, "O210–H211": 0.97}, "broken_bonds_angstrom": {"Si89–Si104": 3.06, "Si103–Si125": 3.66}}, {"eV_higher": 1.1, "net_spin_moment_mu_B": 1, "new_bonds_angstrom": {"Si89–Si96": 2.47, "Si104–O210": 1.63, "O107–H209": 1.0, "O210–H211": 0.98}, "broken_bonds_angstrom": {"Si89–Si104": 3.34, "Si96–Si103": 3.32}}]}, "charge 0": {"r²SCAN": [{"eV_higher": 0.16, "net_spin_moment_mu_B": 0, "new_bonds_angstrom": {"Si89–H209": 1.49, "Si104–O210": 1.66, "O210–H211": 0.97}, "broken_bonds_angstrom": {"Si89–Si104": 3.47}}, {"eV_higher": 0.58, "net_spin_moment_mu_B": 0, "new_bonds_angstrom": {"Si89–O210": 1.7, "Si104–H209": 1.51, "Si104–O210": 1.97, "O210–H211": 0.97}, "broken_bonds_angstrom": {"Si89–Si104": 3.43}}, {"eV_higher": 0.99, "net_spin_moment_mu_B": 0, "new_bonds_angstrom": {"Si89–H209": 1.6, "Si104–H209": 1.62, "Si125–O210": 1.65, "O210–H211": 0.97}, "broken_bonds_angstrom": {"Si89–Si104": 3.07, "Si103–Si125": 3.21}}, {"eV_higher": 1.8, "net_spin_moment_mu_B": 0, "new_bonds_angstrom": {"Si104–O210": 1.65, "O107–H209": 0.99, "O210–H211": 0.97}, "broken_bonds_angstrom": {"Si89–Si104": 3.12}}]}}, "run_times": ["r²SCAN relaxation in our DFT code, 38 runs (208 to 211 atoms): 37 to 560 s each on 16 vCPUs (AMD EPYC, Intel Xeon, Intel Xeon 6975P-C, Intel Xeon Platinum 8488C).", "search of the defect's forms with the learned potential PET-MAD, 4 runs (208 to 211 atoms): 201 to 432 s each on 16 vCPUs (AMD EPYC, Intel Xeon).", "r²SCAN single point with a search for lower states in our DFT code, 9 runs (208 to 211 atoms): 67 to 500 s each on 16 vCPUs (AMD EPYC, Intel Xeon).", "r²SCAN rough single points on the proposed forms in our DFT code, 6 runs (208 to 211 atoms): 44 to 119 s each on 16 vCPUs (AMD EPYC, Intel Xeon).", "relaxations with a learned potential, and not DFT, 12 runs (208 to 211 atoms): 6 to 15 s each on one shared H100.", "HSE06 relaxation in our DFT code (208 atoms): 17 s on one H200.", "HSE06 single point with a search for lower states in our DFT code, 3 runs (208 atoms): 25 to 27 s each on one H200.", "HSE06 relaxation in our DFT code, 3 runs (208 atoms): 14 to 34 s each on one H100.", "HSE06 single point with a search for lower states in our DFT code (208 atoms): 29 s on one H100.", "HISS single point with a search for lower states in our DFT code, 4 runs (208 atoms): 44 to 50 s each on one H200.", "TASK single point with a search for lower states in our DFT code, 7 runs (208 to 211 atoms): 72 to 396 s each on 16 vCPUs (AMD EPYC, Intel Xeon).", "HSE06 relaxation in our DFT code, 4 runs (211 atoms): 296 to 987 s each on 16 vCPUs (AMD EPYC, Intel Xeon).", "HSE06 single point with a search for lower states in our DFT code, 3 runs (211 atoms): 655 to 2,025 s each on 16 vCPUs (AMD EPYC, Intel Xeon).", "HISS single point with a search for lower states in our DFT code, 3 runs (211 atoms): 812 to 1,762 s each on 16 vCPUs (AMD EPYC, Intel Xeon).", "r²SCAN displacements of hydrogen in our DFT code (211 atoms): 428 s on 16 vCPUs (Intel Xeon)."]}